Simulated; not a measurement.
{"fragment": "SiH3CH3", "formula": "SiCH6", "covered_by": "I*, 8 in the cell, or 5.9 a nm²", "face": "C54-TiSi₂(111)", "about": "Part of a network of reactions for the thermal atomic layer deposition of TiSi2 on itself. The slab was cut from the crystal at rev-vdW-DF2's lattice (a = 4.805, b = 8.267, c = 8.541 Å), and is 6.9 Å thick, with its lowest 42% of atoms held and Si outermost. In rev-vdW-DF2 it had the lowest surface energy of 26 endings of 9 low-index faces that aren't polar, each in its smallest cell, at chemical potentials midway between those of the film's equilibria with its two neighbouring solids. In rev-vdW-DF2's tests of this slab with Cl, CO and an adatom, a finer k-mesh than the energies' moved an energy of adsorption by up to 0.01 eV (1.1%), a wider cell (where the site was the same) by 0.006 eV (0.5%), and more held layers by 0.04 eV (3.5%), where the percentages are of those energies' mean size. The film is taken to be this form of the crystal, though it may grow in another, or be amorphous.", "method": "Plane-wave PAW DFT in our DFT code. rev-vdW-DF2 made the structures and vibrations, from starts that learned potentials proposed, and r²SCAN+rVV10, optB88-vdW and RPBE are single points on those structures. optB88-vdW is close kin to rev-vdW-DF2, so their agreement shows little. RPBE has no dispersion, so it binds large fragments too weakly, to the slab and to each other. A star marks what is adsorbed. Energies are electronic, with no zero-point energy unless they say so. PET-MAD ran with D3 dispersion. The slab is Ti24Si48, with its lowest 30 atoms held, in a cell of 1.36 nm² by 25 Å, with a dipole correction. Its k-mesh is 2×2 shifted for structures and 3×3 for energies, which are extrapolated from a Gaussian smearing of 0.2 eV. Each energy had a search for lower electronic states. rev-vdW-DF2's also tested for a magnet, and the other methods have spin only where it found one. In a bond or a structure the slab's atoms are marked (s) and the layer's (l), and z is from the slab's highest atom under the layer alone. Atoms count as bonded within 1.22 times the sum of their covalent radii plus 0.1 Å, and hollows of different stacking aren't told apart. Wavenumbers are with the slab held still, so by the reduced mass the stretch of a bond to one of its atoms is too low, by up to about half where that atom is much the lighter. The layer is held still too, so the stretch of a heavy atom's bond to one of its light atoms can be several times too low. The layer's copies are spectators, and whatever the equation names is added to them. Every structure has that same count, which stay whole on the slab but are arranged anew, and its energy is taken against the layer alone, as its own search arranged it, which needn't be the lowest way. What is added can squeeze the spectators into the rest of a small cell, which can cost more than on a wide face at this coverage. Only a metal atom that is added, bare or in a complex, may bond to spectators, and not if one of its ligands is their like. Any other bond to one counts as another species, and so as another step. Whether such a layer would form, or last at a process's temperature, isn't tested here.", "the_layer_alone_in_rev-vdW-DF2": {"copies_by_their_bonds": {"I to 1 Si and 1 Ti": 6, "I to 1 Si": 2}}, "known_errors": ["Against 9 binding energies of H, O and small molecules on Ru, Rh and Ir, derived from measurements, the mean absolute error was 0.33 eV (29% of the mean size) in rev-vdW-DF2, 0.49 (43%) in r²SCAN+rVV10, 0.33 (29%) in optB88-vdW and 0.29 (25%) in RPBE. In rev-vdW-DF2, all of them were too strong. RPBE's error is mostly that of NH₃ and two alkanes, which it binds too weakly or not at all. In rev-vdW-DF2, 7 differences between them of over 0.2 eV (0.61 on average) were 25% off, and 100% had the right sign. So rev-vdW-DF2 missed our pass mark (0.2 eV and 25%, with differences under 50% off and 85% right in sign). Trends between faces are barely tested. No measured case had a halogen, a precursor or a large ligand, or was on Mo or a compound.", "That check is of clean faces. Among spectators only two values were checked, water's binding among O on Ru and CO's barrier to burning among O on Rh (with 0.44 of a layer, against the measured 0.5), and the mean absolute error was 0.18 eV (20% of the mean size) in rev-vdW-DF2, 0.33 (37%) in r²SCAN+rVV10, 0.18 (21%) in optB88-vdW and 0.27 (30%) in RPBE. These are too few for a pass.", "A lower arrangement may exist. A fragment that is no step's reactant has seldom had such a start.", "Of 161 random states and tops on covered faces, a search twice as long from another seed found one lower by over 0.1 eV for 29 (18%), by 1.12 eV at most, and only a higher one for 25. It found one for 1 of the 2 that had none.", "In 14 random cases with no spin in the narrower cells, VASP's r²SCAN+rVV10 gave the saddles' heights over their two ends within 0.008 eV of this program's on average (1.0% of their mean size), and 0.04 eV at worst."], "search": "The learned potential PET-MAD relaxed 112 starts, and then 64 changes to the lowest. The starts brought the free molecule down onto the layer or into a hole in it, or took its poses from the clean face, so a lower form may lie behind a barrier. Another learned potential relaxed the lowest again. DFT relaxed 6 of the proposed structures.", "reaction": "SiH3CH3(g) → SiH3CH3*", "its_energy_eV": {"covered": {"rev-vdW-DF2": -0.34, "r²SCAN+rVV10": -0.29, "optB88-vdW": -0.44, "RPBE": 0.34, "range": "0.78 eV, 221% of their mean size (0.15 eV without RPBE)", "signs": "differ, but only by RPBE's"}, "clean": {"rev-vdW-DF2": -0.43, "r²SCAN+rVV10": -0.45, "optB88-vdW": -0.43, "RPBE": 0.19}}, "rise_from_the_clean_face_eV": {"rev-vdW-DF2": 0.09, "r²SCAN+rVV10": 0.17, "optB88-vdW": -0.02, "RPBE": 0.15, "range": "0.19 eV, 177% of their mean size (0.19 eV without RPBE)", "signs": "too near zero to tell"}, "in_rev-vdW-DF2": {"bonded": "it lies clear of the slab", "bonded_on_the_clean_face": "Si to 1 Ti; H to 1 Ti", "bonds_to_the_slab_Å": "none, and the nearest contact is 2.78 Å", "own_bonds_Å": {"C1–H2": 1.1, "C1–H3": 1.1, "C1–H4": 1.1, "C1–Si5": 1.88, "Si5–H6": 1.5, "Si5–H7": 1.49, "Si5–H8": 1.5}, "bader_charge_e": -0.02, "bader_charges_e": {"C1": -0.72, "H2": 0.01, "H3": 0.02, "H4": 0.01, "Si5": 2.65, "H6": -0.67, "H7": -0.66, "H8": -0.67}, "work_function_eV": {"the_layer_alone": 4.99, "with_it": 4.9}, "wavenumbers_cm-1": "33 39 60 66 76 128 227 510 512 682 853 858 897 913 923 1241 1408 1412 2089 2140 2159 2948 3021 3024", "to_the_nearest_spectators_Å": ["H3–I(l) 3.48", "H7–I(l) 3.51", "C1–I(l) 3.95"], "structure_Å": "C1 0.00 0.00 4.45; H2 -0.18 -0.02 5.54; H3 0.50 0.95 4.20; H4 0.68 -0.83 4.20; Si5 -1.62 -0.16 3.52; H6 -1.38 -0.11 2.03; H7 -2.29 -1.46 3.83; H8 -2.55 0.95 3.86; I(l) 1.57 3.74 2.43; I(l) -4.26 -4.00 2.41; I(l) 2.43 0.10 1.34"}, "notes": ["SiH3CH3* is bound differently on the clean face (Si to 1 Ti; H to 1 Ti), so the two faces' values are of unlike states."], "run_times": ["a search for a fragment's layers with the learned potential PET-MAD (90 atoms): 1,979 s on 16 vCPUs (AMD EPYC).", "anneals by molecular dynamics, and relaxations with a learned potential, and not DFT (80 atoms): 102 s on one shared H100.", "relaxations with a learned potential, and not DFT, 2 runs (80 to 88 atoms): 1 s each on one shared H100.", "rev-vdW-DF2 relaxation of a slab in our DFT code, 11 runs (80 to 88 atoms): 59 to 305 s each on 16 vCPUs (AMD EPYC, Intel Xeon).", "rev-vdW-DF2 single point on a slab in our DFT code, with a search for lower electronic states, 4 runs (80 to 88 atoms): 37 to 464 s each on 16 vCPUs (AMD EPYC, Intel Xeon).", "a search for a fragment's poses with the learned potential PET-MAD (80 atoms): 201 s on 16 vCPUs (AMD EPYC).", "a search for a fragment's poses among spectators with the learned potential PET-MAD (88 atoms): 481 s on 16 vCPUs (AMD EPYC).", "r²SCAN+rVV10 single point on a slab in our DFT code, with a search for lower electronic states, 2 runs (80 to 88 atoms): 123 to 149 s each on 16 vCPUs (AMD EPYC).", "optB88-vdW single point on a slab in our DFT code, with a search for lower electronic states, 2 runs (80 to 88 atoms): 45 to 60 s each on 16 vCPUs (AMD EPYC).", "RPBE single point on a slab in our DFT code, with a search for lower electronic states, 2 runs (80 to 88 atoms): 40 to 47 s each on 16 vCPUs (AMD EPYC, Intel Xeon).", "rev-vdW-DF2 force constants of an adsorbate by finite differences in our DFT code, 2 runs (88 atoms): 404 to 469 s each on 16 vCPUs (AMD EPYC, Intel Xeon)."]}